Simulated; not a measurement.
{"series": "Pd adatoms on faces of Au", "what_changes": "the face", "about": "These values are gathered from the members' own records, and the series may have further members that aren't given here. A pair of members is compared in the methods that have both. The methods disagree on it if two put it in opposite orders, each by more than any stated margin, and it's otherwise too close to tell if one is within that margin. Signs are counted likewise. A percentage is null where the mean size is within the margin. Agreement between methods doesn't show that they're right.", "quantities": [{"quantity": "barrier for hopping, in the easiest direction, in eV", "methods_and_checks": ["Plane-wave PAW in the DFT code. Sites and paths were searched on a learned potential that was corrected to each member's first method, and were converged in every semilocal one, while any hybrid's values are single points. A barrier for hopping is the highest saddle on the lowest route that was found from the adatom's lowest site to a copy of it, less that site's energy. On flat faces, mostly of metals, r²SCAN+rVV10's barriers have a median error of 26% against 87 measurements, which misses our mark of 20%."], "members": [{"member": "Au(100)", "r²SCAN+rVV10": 0.948, "PBEsol": 1.003, "RPBE": 0.783}, {"member": "Au(111)", "r²SCAN+rVV10": 0.128, "PBEsol": 0.138, "RPBE": 0.107}], "agreement": {"margin": 0.02, "all methods": {"on_each_member's_sign": {"agree": 2, "disagree": 0}, "on_each_pair's_order": {"agree": 1, "disagree": 0}}, "PBEsol against r²SCAN+rVV10": {"on_each_member's_sign": {"agree": 2, "disagree": 0}, "on_each_pair's_order": {"agree": 1, "disagree": 0}, "mean_difference": 0.0325, "mean_absolute_difference_as_percent_of_the_mean_size": 6.0, "mean_absolute_difference_in_changes_between_members_as_percent_of_their_mean_size": 5.5}, "RPBE against r²SCAN+rVV10": {"on_each_member's_sign": {"agree": 2, "disagree": 0}, "on_each_pair's_order": {"agree": 1, "disagree": 0}, "mean_difference": -0.093, "mean_absolute_difference_as_percent_of_the_mean_size": 17.3, "mean_absolute_difference_in_changes_between_members_as_percent_of_their_mean_size": 17.6}}}, {"quantity": "adsorption energy, in eV", "methods_and_checks": ["Plane-wave PAW in the DFT code. Sites and paths were searched on a learned potential that was corrected to each member's first method, and were converged in every semilocal one, while any hybrid's values are single points. An adsorption energy is from the clean slab and the free atom, and is negative where the atom binds. Against 26 measured adsorption energies of metal atoms, nearly all on metals, r²SCAN+rVV10's median error is 26% (0.53 eV; always guessing the measured median gives 15%), and it binds too strongly in 21. That misses our mark of 10%."], "members": [{"member": "Au(100)", "r²SCAN+rVV10": -3.825, "PBEsol": -3.792, "RPBE": -2.656}, {"member": "Au(111)", "r²SCAN+rVV10": -3.31, "PBEsol": -3.237, "RPBE": -2.268}], "agreement": {"margin": 0.02, "all methods": {"on_each_member's_sign": {"agree": 2, "disagree": 0}, "on_each_pair's_order": {"agree": 1, "disagree": 0}}, "PBEsol against r²SCAN+rVV10": {"on_each_member's_sign": {"agree": 2, "disagree": 0}, "on_each_pair's_order": {"agree": 1, "disagree": 0}, "mean_difference": 0.053, "mean_absolute_difference_as_percent_of_the_mean_size": 1.5, "mean_absolute_difference_in_changes_between_members_as_percent_of_their_mean_size": 7.8}, "RPBE against r²SCAN+rVV10": {"on_each_member's_sign": {"agree": 2, "disagree": 0}, "on_each_pair's_order": {"agree": 1, "disagree": 0}, "mean_difference": 1.11, "mean_absolute_difference_as_percent_of_the_mean_size": 31.0, "mean_absolute_difference_in_changes_between_members_as_percent_of_their_mean_size": 24.7}}}]}